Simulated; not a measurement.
{"material": "amorphous Be₀.₅Hf₀.₅O₁.₂₉N₀.₁₄ on 4H-SiC", "family": "amorphous insulators on GaN and silicon carbide", "design": {"channel": "4H-SiC", "host": "Be", "guest": "Hf", "share": 0.5, "nitrogen": 0.1}, "what": "one periodic stack of amorphous Be₀.₅Hf₀.₅O₁.₂₉N₀.₁₄ and 4H-SiC(0001), with two interfaces", "formula": "Be23Hf23C120H24N8O69Si120", "method": "Quenched from the melt with the learned potential PET-MAD, and partly relaxed in r²SCAN with the channel's inner planes held. The barriers use this stack's line-up, HSE06 edges for the channel, and dielectric-dependent PBE0 edges for the vibrating glass. The channel is two mirrored halves, whose backs are capped with hydrogen and face each other across a gap.", "check_against_measurements": {"summary": "Barriers for holes were compared with 18 photoemission values from three groups, mostly of simple oxides on GaN. A change of insulator within one group's values was 0.63 eV off, against 1.03 eV for predicting no change, but among the metal oxides alone it was hardly better than predicting no change. Barriers for electrons failed the same check (1.6 eV off, no better than no change), and oxynitrides, the interface's own dipole and the other properties are unchecked.", "properties": {"barrier for holes": {"bar": "missed, with an error in a change of 0.63 eV, where 0.5 was allowed and predicting no change gives 1.03", "least_change_taken_as_resolved": "0.65 eV"}}, "failed": {"barrier for electrons": "an error in a change of 1.63 eV, against a bar of 0.50 and 1.60 for predicting no change"}}, "known_limit": "Against 12 measured cases on GaN and SiC, ten of this method's conduction edges were within about 0.8 eV, as often high as low. MgO's was about 3 eV too low, and that of an oxide of Al and Ti 1.5 eV too high. So a change in the barrier for electrons between insulators was no better than predicting none.", "caveats": ["By our own rule, a cell is partly crystallised if its cations' strongest Bragg peak is over half a perfect crystal's. Glassy ones have 0.15 to 0.4 of it, and some lie between.", "The hybrid's gaps of these glasses can miss those of real films by about 2 eV either way. Silica's is 9.9 eV against a measured 8.9 (Afanas'ev and Stesmans, 2000), and MgO's barriers on GaN are 2.3 eV for holes and 0.1 for electrons, against a measured 1.2 and 2.8 (Supardan and colleagues, 2019)."], "against_photoemission": "This very pair wasn't compared. In the check's Al₂Hf₂O₇ on 4H-SiC, the insulator's conduction edge over the channel's valence edge is 0.24 eV below one group's measured value, and the barrier for holes is 1.01 eV above one group's measured value. In the check's HfO₂ on 4H-SiC, the insulator's conduction edge over the channel's valence edge is 0.23 eV above one group's measured value, and the barrier for holes is 0.57 eV above one group's measured value. Nitrogen moves the valence edge, and this design may miss by another amount.", "quench_ps": 13.8, "partly_crystallised": false, "strongest_bragg_peak_of_the_cations": 0.217, "barriers_ev": {"electrons": 0.933, "holes": 1.674}, "r2scan_gap_at_one_k_point_ev": 2.996, "largest_force_left_ev_angstrom": 0.12, "structure_from_learned_potential": {"lattice_angstrom": [[9.228, 5.328, 0.0], [-9.228, 5.328, 0.0], [0.0, 0.0, 44.133]], "sites_fractional": [["Si", 0.9986, 0.5084, 0.6202], ["Si", 0.1682, 0.8394, 0.6225], ["Si", 0.0003, 0.0022, 0.6228], ["Si", 0.1592, 0.3418, 0.6234], ["Si", 0.3301, 0.6692, 0.6207], ["Si", 0.332, 0.1711, 0.6196], ["Si", 0.5023, 0.504, 0.6212], ["Si", 0.6672, 0.8366, 0.6221], ["Si", 0.4974, 0.0021, 0.6218], ["Si", 0.6628, 0.338, 0.6224], ["Si", 0.8328, 0.6706, 0.6185], ["Si", 0.8297, 0.1679, 0.6196], ["C", 0.1667, 0.6727, 0.6062], ["C", 0.3322, 0.0036, 0.6068], ["C", 0.1632, 0.173, 0.6085], ["C", 0.3316, 0.502, 0.6085], ["C", 0.4989, 0.8355, 0.6075], ["C", 0.4984, 0.3363, 0.6062], ["C", 0.6655, 0.6699, 0.6064], ["C", 0.8345, 0.0015, 0.6071], ["C", 0.6626, 0.17, 0.6077], ["C", 0.8298, 0.5009, 0.6065], ["C", 0.0015, 0.8381, 0.6069], ["C", 0.9966, 0.339, 0.6066], ["Si", 0.1668, 0.6682, 0.5639], ["Si", 0.333, 0.0, 0.5641], ["Si", 0.1654, 0.168, 0.5647], ["Si", 0.3327, 0.4998, 0.5646], ["Si", 0.4998, 0.8337, 0.5644], ["Si", 0.5, 0.3337, 0.5638], ["Si", 0.6662, 0.6673, 0.5638], ["Si", 0.8339, 0.9997, 0.5643], ["Si", 0.6654, 0.1673, 0.5644], ["Si", 0.8325, 0.4994, 0.5638], ["Si", 0.0008, 0.8347, 0.5641], ["Si", 0.9999, 0.3345, 0.564], ["C", 0.1667, 0.5, 0.5498], ["C", 0.3333, 0.8333, 0.5498], ["C", 0.1667, 1.0, 0.5498], ["C", 0.3333, 0.3333, 0.5498], ["C", 0.5, 0.6667, 0.5498], ["C", 0.5, 0.1667, 0.5498], ["C", 0.6667, 0.5, 0.5498], ["C", 0.8333, 0.8333, 0.5498], ["C", 0.6667, 1.0, 0.5498], ["C", 0.8333, 0.3333, 0.5498], ["C", 0.0, 0.6667, 0.5498], ["C", 0.0, 0.1667, 0.5498], ["Si", 0.1667, 0.5, 0.5068], ["Si", 0.3333, 0.8333, 0.5068], ["Si", 0.1667, 1.0, 0.5068], ["Si", 0.3333, 0.3333, 0.5068], ["Si", 0.5, 0.6667, 0.5068], ["Si", 0.5, 0.1667, 0.5068], ["Si", 0.6667, 0.5, 0.5068], ["Si", 0.8333, 0.8333, 0.5068], ["Si", 0.6667, 1.0, 0.5068], ["Si", 0.8333, 0.3333, 0.5068], ["Si", 0.0, 0.6667, 0.5068], ["Si", 0.0, 0.1667, 0.5068], ["C", 0.1667, 0.6667, 0.4926], ["C", 0.3333, 0.0, 0.4926], ["C", 0.1667, 0.1667, 0.4926], ["C", 0.3333, 0.5, 0.4926], ["C", 0.5, 0.8333, 0.4926], ["C", 0.5, 0.3333, 0.4926], ["C", 0.6667, 0.6667, 0.4926], ["C", 0.8333, 0.0, 0.4926], ["C", 0.6667, 0.1667, 0.4926], ["C", 0.8333, 0.5, 0.4926], ["C", 0.0, 0.8333, 0.4926], ["C", 0.0, 0.3333, 0.4926], ["Si", 0.1667, 0.6667, 0.4498], ["Si", 0.3333, 0.0, 0.4498], ["Si", 0.1667, 0.1667, 0.4498], ["Si", 0.3333, 0.5, 0.4498], ["Si", 0.5, 0.8333, 0.4498], ["Si", 0.5, 0.3333, 0.4498], ["Si", 0.6667, 0.6667, 0.4498], ["Si", 0.8333, 0.0, 0.4498], ["Si", 0.6667, 0.1667, 0.4498], ["Si", 0.8333, 0.5, 0.4498], ["Si", 0.0, 0.8333, 0.4498], ["Si", 0.0, 0.3333, 0.4498], ["C", 1.0, 0.5, 0.4356], ["C", 0.1667, 0.8333, 0.4356], ["C", 0.0, 0.0, 0.4356], ["C", 0.1667, 0.3333, 0.4356], ["C", 0.3333, 0.6667, 0.4356], ["C", 0.3333, 0.1667, 0.4356], ["C", 0.5, 0.5, 0.4356], ["C", 0.6667, 0.8333, 0.4356], ["C", 0.5, 1.0, 0.4356], ["C", 0.6667, 0.3333, 0.4356], ["C", 0.8333, 0.6667, 0.4356], ["C", 0.8333, 0.1667, 0.4356], ["Si", 1.0, 0.5, 0.3927], ["Si", 0.1667, 0.8333, 0.3927], ["Si", 0.0, 0.0, 0.3927], ["Si", 0.1667, 0.3333, 0.3927], ["Si", 0.3333, 0.6667, 0.3927], ["Si", 0.3333, 0.1667, 0.3927], ["Si", 0.5, 0.5, 0.3927], ["Si", 0.6667, 0.8333, 0.3927], ["Si", 0.5, 1.0, 0.3927], ["Si", 0.6667, 0.3333, 0.3927], ["Si", 0.8333, 0.6667, 0.3927], ["Si", 0.8333, 0.1667, 0.3927], ["C", 0.1667, 0.6667, 0.3784], ["C", 0.3333, 0.0, 0.3784], ["C", 0.1667, 0.1667, 0.3784], ["C", 0.3333, 0.5, 0.3784], ["C", 0.5, 0.8333, 0.3784], ["C", 0.5, 0.3333, 0.3784], ["C", 0.6667, 0.6667, 0.3784], ["C", 0.8333, 0.0, 0.3784], ["C", 0.6667, 0.1667, 0.3784], ["C", 0.8333, 0.5, 0.3784], ["C", 0.0, 0.8333, 0.3784], ["C", 0.0, 0.3333, 0.3784], ["H", 0.1667, 0.6667, 0.3542], ["H", 0.3333, 0.0, 0.3542], ["H", 0.1667, 0.1667, 0.3542], ["H", 0.3333, 0.5, 0.3542], ["H", 0.5, 0.8333, 0.3542], ["H", 0.5, 0.3333, 0.3542], ["H", 0.6667, 0.6667, 0.3542], ["H", 0.8333, 0.0, 0.3542], ["H", 0.6667, 0.1667, 0.3542], ["H", 0.8333, 0.5, 0.3542], ["H", 0.0, 0.8333, 0.3542], ["H", 0.0, 0.3333, 0.3542], ["Si", 0.0054, 0.5021, 0.0006], ["Si", 0.1703, 0.8374, 0.0003], ["Si", 0.9922, 0.9955, 0.9965], ["Si", 0.1657, 0.333, 0.9947], ["Si", 0.3344, 0.6673, 0.0012], ["Si", 0.3401, 0.1689, 0.9984], ["Si", 0.4981, 0.4967, 0.0001], ["Si", 0.6678, 0.8298, 0.0007], ["Si", 0.5015, 0.0018, 0.0006], ["Si", 0.6664, 0.3356, 0.0021], ["Si", 0.8359, 0.6663, 0.0017], ["Si", 0.8291, 0.1684, 0.0013], ["C", 0.1691, 0.6695, 0.0154], ["C", 0.3361, 0.0028, 0.0143], ["C", 0.1658, 0.1647, 0.0098], ["C", 0.3309, 0.4984, 0.0131], ["C", 0.5025, 0.8343, 0.0139], ["C", 0.4995, 0.3331, 0.0154], ["C", 0.6672, 0.6648, 0.0146], ["C", 0.8322, 0.0007, 0.0136], ["C", 0.6648, 0.1677, 0.0156], ["C", 0.8363, 0.5003, 0.0147], ["C", 0.0012, 0.8365, 0.0137], ["C", 0.0012, 0.3324, 0.0134], ["Si", 0.167, 0.667, 0.0575], ["Si", 0.3339, 0.0009, 0.057], ["Si", 0.1662, 0.1663, 0.0552], ["Si", 0.3319, 0.4988, 0.0563], ["Si", 0.5004, 0.8335, 0.0571], ["Si", 0.4993, 0.3329, 0.0575], ["Si", 0.6665, 0.6662, 0.0573], ["Si", 0.8337, 0.0002, 0.0568], ["Si", 0.6661, 0.1668, 0.0578], ["Si", 0.834, 0.5001, 0.0574], ["Si", 0.0006, 0.8348, 0.0568], ["Si", 0.001, 0.3333, 0.0565], ["C", 0.1667, 0.5, 0.0712], ["C", 0.3333, 0.8333, 0.0712], ["C", 0.1667, 1.0, 0.0712], ["C", 0.3333, 0.3333, 0.0712], ["C", 0.5, 0.6667, 0.0712], ["C", 0.5, 0.1667, 0.0712], ["C", 0.6667, 0.5, 0.0712], ["C", 0.8333, 0.8333, 0.0712], ["C", 0.6667, 1.0, 0.0712], ["C", 0.8333, 0.3333, 0.0712], ["C", 0.0, 0.6667, 0.0712], ["C", 0.0, 0.1667, 0.0712], ["Si", 0.1667, 0.5, 0.1141], ["Si", 0.3333, 0.8333, 0.1141], ["Si", 0.1667, 1.0, 0.1141], ["Si", 0.3333, 0.3333, 0.1141], ["Si", 0.5, 0.6667, 0.1141], ["Si", 0.5, 0.1667, 0.1141], ["Si", 0.6667, 0.5, 0.1141], ["Si", 0.8333, 0.8333, 0.1141], ["Si", 0.6667, 1.0, 0.1141], ["Si", 0.8333, 0.3333, 0.1141], ["Si", 0.0, 0.6667, 0.1141], ["Si", 0.0, 0.1667, 0.1141], ["C", 0.1667, 0.6667, 0.1284], ["C", 0.3333, 0.0, 0.1284], ["C", 0.1667, 0.1667, 0.1284], ["C", 0.3333, 0.5, 0.1284], ["C", 0.5, 0.8333, 0.1284], ["C", 0.5, 0.3333, 0.1284], ["C", 0.6667, 0.6667, 0.1284], ["C", 0.8333, 0.0, 0.1284], ["C", 0.6667, 0.1667, 0.1284], ["C", 0.8333, 0.5, 0.1284], ["C", 0.0, 0.8333, 0.1284], ["C", 0.0, 0.3333, 0.1284], ["Si", 0.1667, 0.6667, 0.1712], ["Si", 0.3333, 0.0, 0.1712], ["Si", 0.1667, 0.1667, 0.1712], ["Si", 0.3333, 0.5, 0.1712], ["Si", 0.5, 0.8333, 0.1712], ["Si", 0.5, 0.3333, 0.1712], ["Si", 0.6667, 0.6667, 0.1712], ["Si", 0.8333, 0.0, 0.1712], ["Si", 0.6667, 0.1667, 0.1712], ["Si", 0.8333, 0.5, 0.1712], ["Si", 0.0, 0.8333, 0.1712], ["Si", 0.0, 0.3333, 0.1712], ["C", 1.0, 0.5, 0.1853], ["C", 0.1667, 0.8333, 0.1853], ["C", 0.0, 0.0, 0.1853], ["C", 0.1667, 0.3333, 0.1853], ["C", 0.3333, 0.6667, 0.1853], ["C", 0.3333, 0.1667, 0.1853], ["C", 0.5, 0.5, 0.1853], ["C", 0.6667, 0.8333, 0.1853], ["C", 0.5, 1.0, 0.1853], ["C", 0.6667, 0.3333, 0.1853], ["C", 0.8333, 0.6667, 0.1853], ["C", 0.8333, 0.1667, 0.1853], ["Si", 1.0, 0.5, 0.2282], ["Si", 0.1667, 0.8333, 0.2282], ["Si", 0.0, 0.0, 0.2282], ["Si", 0.1667, 0.3333, 0.2282], ["Si", 0.3333, 0.6667, 0.2282], ["Si", 0.3333, 0.1667, 0.2282], ["Si", 0.5, 0.5, 0.2282], ["Si", 0.6667, 0.8333, 0.2282], ["Si", 0.5, 1.0, 0.2282], ["Si", 0.6667, 0.3333, 0.2282], ["Si", 0.8333, 0.6667, 0.2282], ["Si", 0.8333, 0.1667, 0.2282], ["C", 0.1667, 0.6667, 0.2425], ["C", 0.3333, 0.0, 0.2425], ["C", 0.1667, 0.1667, 0.2425], ["C", 0.3333, 0.5, 0.2425], ["C", 0.5, 0.8333, 0.2425], ["C", 0.5, 0.3333, 0.2425], ["C", 0.6667, 0.6667, 0.2425], ["C", 0.8333, 0.0, 0.2425], ["C", 0.6667, 0.1667, 0.2425], ["C", 0.8333, 0.5, 0.2425], ["C", 0.0, 0.8333, 0.2425], ["C", 0.0, 0.3333, 0.2425], ["H", 0.1667, 0.6667, 0.2667], ["H", 0.3333, 0.0, 0.2667], ["H", 0.1667, 0.1667, 0.2667], ["H", 0.3333, 0.5, 0.2667], ["H", 0.5, 0.8333, 0.2667], ["H", 0.5, 0.3333, 0.2667], ["H", 0.6667, 0.6667, 0.2667], ["H", 0.8333, 0.0, 0.2667], ["H", 0.6667, 0.1667, 0.2667], ["H", 0.8333, 0.5, 0.2667], ["H", 0.0, 0.8333, 0.2667], ["H", 0.0, 0.3333, 0.2667], ["O", 0.8273, 0.1599, 0.6558], ["Hf", 0.9441, 0.501, 0.7316], ["O", 0.1522, 0.6021, 0.7079], ["Be", 0.1906, 0.0223, 0.6711], ["O", 0.4893, 0.0627, 0.8686], ["N", 0.981, 0.2976, 0.9103], ["Hf", 0.9582, 0.2074, 0.6899], ["Be", 0.8138, 0.7871, 0.9471], ["O", 0.9982, 0.1546, 0.7805], ["Be", 0.0075, 0.6864, 0.6706], ["Hf", 0.0063, 0.745, 0.7984], ["N", 0.1493, 0.3327, 0.9557], ["Be", 0.6527, 0.1767, 0.9512], ["Be", 0.5733, 0.1159, 0.7803], ["N", 0.0237, 0.5221, 0.9616], ["O", 0.7599, 0.5523, 0.8678], ["O", 0.7436, 0.2853, 0.8619], ["Be", 0.5062, 0.3533, 0.9488], ["Hf", 0.6705, 0.7117, 0.8179], ["Hf", 0.5871, 0.5703, 0.8875], ["N", 0.1681, 0.8467, 0.6625], ["O", 0.1784, 0.0496, 0.7074], ["O", 0.6574, 0.0027, 0.8341], ["Be", 0.9065, 0.5689, 0.9499], ["O", 0.8919, 0.2738, 0.8225], ["Be", 0.727, 0.1752, 0.8316], ["O", 0.3306, 0.683, 0.9634], ["N", 0.3155, 0.6328, 0.7579], ["O", 0.6714, 0.8318, 0.6581], ["Hf", 0.2972, 0.985, 0.9308], ["O", 0.4831, 0.3618, 0.7044], ["Hf", 0.9441, 0.8817, 0.7085], ["O", 0.1052, 0.8679, 0.905], ["Be", 0.2165, 0.699, 0.7402], ["O", 0.8439, 0.6668, 0.9642], ["O", 0.8451, 0.6675, 0.6556], ["O", 0.2055, 0.9421, 0.7949], ["O", 0.9518, 0.0126, 0.895], ["O", 0.1275, 0.3046, 0.8628], ["O", 0.224, 0.1314, 0.9111], ["O", 0.4861, 0.6923, 0.8994], ["O", 0.478, 0.1483, 0.7574], ["O", 0.1341, 0.285, 0.7204], ["O", 0.8582, 0.5164, 0.9181], ["O", 0.7298, 0.4538, 0.7311], ["Hf", 0.8683, 0.0909, 0.9276], ["Hf", 0.2548, 0.0069, 0.7519], ["Be", 0.8824, 0.2194, 0.7876], ["O", 0.525, 0.821, 0.7086], ["Hf", 0.6825, 0.4185, 0.8323], ["O", 0.493, 0.4759, 0.9641], ["Hf", 0.3282, 0.7018, 0.8025], ["O", 0.8016, 0.1684, 0.964], ["Be", 0.6751, 0.857, 0.6919], ["O", 0.3731, 0.1772, 0.961], ["O", 0.0136, 0.5396, 0.6575], ["O", 0.7832, 0.7447, 0.9118], ["O", 0.5306, 0.5316, 0.7631], ["O", 0.5843, 0.2086, 0.8129], ["O", 0.3059, 0.6584, 0.6585], ["O", 0.6434, 0.3513, 0.6597], ["Be", 0.0837, 0.9988, 0.9005], ["Hf", 0.5131, 0.8207, 0.9339], ["O", 0.123, 0.6378, 0.8127], ["O", 0.0264, 0.0063, 0.6609], ["Hf", 0.7018, 0.5449, 0.6898], ["O", 0.8948, 0.3293, 0.7069], ["O", 0.3123, 0.1759, 0.8351], ["O", 0.5158, 0.4923, 0.6582], ["O", 0.7103, 0.7858, 0.86], ["Be", 0.701, 0.3818, 0.9207], ["O", 0.7921, 0.5744, 0.8033], ["Hf", 0.1517, 0.3573, 0.7654], ["O", 0.7165, 0.1108, 0.7792], ["Hf", 0.5195, 0.3537, 0.7469], ["O", 0.8416, 0.9947, 0.706], ["N", 0.5419, 0.4926, 0.8368], ["O", 0.4709, 0.7066, 0.8329], ["Hf", 0.974, 0.3593, 0.8652], ["N", 0.6853, 0.9637, 0.9048], ["O", 0.6594, 0.3283, 0.9646], ["Be", 0.9576, 0.9906, 0.7796], ["O", 0.5179, 0.0135, 0.9626], ["O", 0.8817, 0.8547, 0.8018], ["O", 0.9817, 0.3829, 0.7653], ["O", 0.9457, 0.9662, 0.9592], ["O", 0.3829, 0.8733, 0.9113], ["Hf", 0.5172, 0.8681, 0.8667], ["O", 0.6688, 0.8138, 0.9629], ["Be", 0.6264, 0.1773, 0.8847], ["Hf", 0.523, 0.7024, 0.7455], ["Hf", 0.1921, 0.3004, 0.9101], ["O", 0.0325, 0.7684, 0.8449], ["O", 0.4832, 0.9871, 0.6589], ["O", 0.4532, 0.9347, 0.7943], ["Hf", 0.9502, 0.6779, 0.8873], ["O", 0.2551, 0.4417, 0.8053], ["O", 0.3688, 0.4255, 0.8856], ["Be", 0.2141, 0.2024, 0.7214], ["O", 0.0684, 0.6842, 0.7582], ["O", 0.0621, 0.5747, 0.8719], ["O", 0.7069, 0.7197, 0.7107], ["O", 0.6163, 0.8152, 0.7832], ["N", 0.1858, 0.8351, 0.962], ["O", 0.1344, 0.3633, 0.6607], ["Be", 0.1795, 0.6796, 0.9577], ["O", 0.3337, 0.1727, 0.6575], ["O", 0.2973, 0.8721, 0.728], ["O", 0.9322, 0.6724, 0.7039], ["O", 0.3143, 0.8224, 0.8464], ["O", 0.2886, 0.2255, 0.753], ["O", 0.6526, 0.2153, 0.9176], ["Be", 0.7888, 0.8762, 0.8899], ["Hf", 0.353, 0.8323, 0.6862], ["Be", 0.6261, 0.9638, 0.7976], ["O", 0.0132, 0.9277, 0.7516], ["Be", 0.0368, 0.3885, 0.9436], ["O", 0.5735, 0.4111, 0.9158], ["Hf", 0.3814, 0.0353, 0.8291], ["Be", 0.4721, 0.3202, 0.6693], ["Hf", 0.3168, 0.3607, 0.8398], ["Be", 0.1491, 0.5323, 0.674], ["Be", 0.1426, 0.7021, 0.8461]]}, "structure_after_r2scan": {"lattice_angstrom": [[9.228, 5.328, 0.0], [-9.228, 5.328, 0.0], [0.0, 0.0, 44.133]], "sites_fractional": [["Si", 0.9994, 0.5053, 0.6199], ["Si", 0.1687, 0.8365, 0.6225], ["Si", 0.0016, 0.0005, 0.6225], ["Si", 0.1604, 0.3389, 0.6228], ["Si", 0.331, 0.6665, 0.6202], ["Si", 0.3329, 0.169, 0.6194], ["Si", 0.5026, 0.5015, 0.6213], ["Si", 0.6681, 0.8341, 0.6219], ["Si", 0.498, 0.9996, 0.6217], ["Si", 0.6641, 0.3358, 0.6218], ["Si", 0.8336, 0.6689, 0.6187], ["Si", 0.8307, 0.1653, 0.6197], ["C", 0.1673, 0.6701, 0.6061], ["C", 0.333, 0.0018, 0.6068], ["C", 0.1646, 0.1712, 0.6082], ["C", 0.3328, 0.4999, 0.6082], ["C", 0.4997, 0.8336, 0.6074], ["C", 0.4991, 0.3344, 0.6061], ["C", 0.6661, 0.6676, 0.6065], ["C", 0.835, 0.9996, 0.6069], ["C", 0.6637, 0.1678, 0.6078], ["C", 0.831, 0.4998, 0.6064], ["C", 0.0018, 0.836, 0.6069], ["C", 0.997, 0.3364, 0.6065], ["Si", 0.1669, 0.6679, 0.5638], ["Si", 0.3331, 0.9996, 0.5641], ["Si", 0.1656, 0.1677, 0.5645], ["Si", 0.333, 0.4994, 0.5644], ["Si", 0.4999, 0.8333, 0.5643], ["Si", 0.5, 0.3334, 0.5637], ["Si", 0.6663, 0.6668, 0.5639], ["Si", 0.834, 0.9992, 0.5642], ["Si", 0.6655, 0.1669, 0.5644], ["Si", 0.8326, 0.4991, 0.5637], ["Si", 0.0007, 0.8343, 0.5641], ["Si", 0.9998, 0.334, 0.5639], ["C", 0.1667, 0.5, 0.5498], ["C", 0.3333, 0.8333, 0.5498], ["C", 0.1667, 1.0, 0.5498], ["C", 0.3333, 0.3333, 0.5498], ["C", 0.5, 0.6667, 0.5498], ["C", 0.5, 0.1667, 0.5498], ["C", 0.6667, 0.5, 0.5498], ["C", 0.8333, 0.8333, 0.5498], ["C", 0.6667, 1.0, 0.5498], ["C", 0.8333, 0.3333, 0.5498], ["C", 0.0, 0.6667, 0.5498], ["C", 0.0, 0.1667, 0.5498], ["Si", 0.1667, 0.5, 0.5068], ["Si", 0.3333, 0.8333, 0.5068], ["Si", 0.1667, 1.0, 0.5068], ["Si", 0.3333, 0.3333, 0.5068], ["Si", 0.5, 0.6667, 0.5068], ["Si", 0.5, 0.1667, 0.5068], ["Si", 0.6667, 0.5, 0.5068], ["Si", 0.8333, 0.8333, 0.5068], ["Si", 0.6667, 1.0, 0.5068], ["Si", 0.8333, 0.3333, 0.5068], ["Si", 0.0, 0.6667, 0.5068], ["Si", 0.0, 0.1667, 0.5068], ["C", 0.1667, 0.6667, 0.4926], ["C", 0.3333, 0.0, 0.4926], ["C", 0.1667, 0.1667, 0.4926], ["C", 0.3333, 0.5, 0.4926], ["C", 0.5, 0.8333, 0.4926], ["C", 0.5, 0.3333, 0.4926], ["C", 0.6667, 0.6667, 0.4926], ["C", 0.8333, 0.0, 0.4926], ["C", 0.6667, 0.1667, 0.4926], ["C", 0.8333, 0.5, 0.4926], ["C", 0.0, 0.8333, 0.4926], ["C", 0.0, 0.3333, 0.4926], ["Si", 0.1667, 0.6667, 0.4498], ["Si", 0.3333, 0.0, 0.4498], ["Si", 0.1667, 0.1667, 0.4498], ["Si", 0.3333, 0.5, 0.4498], ["Si", 0.5, 0.8333, 0.4498], ["Si", 0.5, 0.3333, 0.4498], ["Si", 0.6667, 0.6667, 0.4498], ["Si", 0.8333, 0.0, 0.4498], ["Si", 0.6667, 0.1667, 0.4498], ["Si", 0.8333, 0.5, 0.4498], ["Si", 0.0, 0.8333, 0.4498], ["Si", 0.0, 0.3333, 0.4498], ["C", 1.0, 0.5, 0.4356], ["C", 0.1667, 0.8333, 0.4356], ["C", 0.0, 0.0, 0.4356], ["C", 0.1667, 0.3333, 0.4356], ["C", 0.3333, 0.6667, 0.4356], ["C", 0.3333, 0.1667, 0.4356], ["C", 0.5, 0.5, 0.4356], ["C", 0.6667, 0.8333, 0.4356], ["C", 0.5, 1.0, 0.4356], ["C", 0.6667, 0.3333, 0.4356], ["C", 0.8333, 0.6667, 0.4356], ["C", 0.8333, 0.1667, 0.4356], ["Si", 1.0, 0.5, 0.3927], ["Si", 0.1667, 0.8333, 0.3927], ["Si", 0.0, 0.0, 0.3927], ["Si", 0.1667, 0.3333, 0.3927], ["Si", 0.3333, 0.6667, 0.3927], ["Si", 0.3333, 0.1667, 0.3927], ["Si", 0.5, 0.5, 0.3927], ["Si", 0.6667, 0.8333, 0.3927], ["Si", 0.5, 1.0, 0.3927], ["Si", 0.6667, 0.3333, 0.3927], ["Si", 0.8333, 0.6667, 0.3927], ["Si", 0.8333, 0.1667, 0.3927], ["C", 0.1667, 0.6667, 0.3784], ["C", 0.3333, 0.0, 0.3784], ["C", 0.1667, 0.1667, 0.3784], ["C", 0.3333, 0.5, 0.3784], ["C", 0.5, 0.8333, 0.3784], ["C", 0.5, 0.3333, 0.3784], ["C", 0.6667, 0.6667, 0.3784], ["C", 0.8333, 0.0, 0.3784], ["C", 0.6667, 0.1667, 0.3784], ["C", 0.8333, 0.5, 0.3784], ["C", 0.0, 0.8333, 0.3784], ["C", 0.0, 0.3333, 0.3784], ["H", 0.1667, 0.6667, 0.3542], ["H", 0.3333, 0.0, 0.3542], ["H", 0.1667, 0.1667, 0.3542], ["H", 0.3333, 0.5, 0.3542], ["H", 0.5, 0.8333, 0.3542], ["H", 0.5, 0.3333, 0.3542], ["H", 0.6667, 0.6667, 0.3542], ["H", 0.8333, 0.0, 0.3542], ["H", 0.6667, 0.1667, 0.3542], ["H", 0.8333, 0.5, 0.3542], ["H", 0.0, 0.8333, 0.3542], ["H", 0.0, 0.3333, 0.3542], ["Si", 0.0053, 0.499, 0.0005], ["Si", 0.17, 0.8351, 0.0004], ["Si", 0.9917, 0.9924, 0.9967], ["Si", 0.166, 0.3301, 0.9948], ["Si", 0.335, 0.6649, 0.0011], ["Si", 0.3398, 0.1663, 0.9984], ["Si", 0.4992, 0.4947, 0.9997], ["Si", 0.6675, 0.8283, 0.0005], ["Si", 0.5012, 0.9996, 0.0005], ["Si", 0.6663, 0.3329, 0.0022], ["Si", 0.8357, 0.6638, 0.0017], ["Si", 0.8294, 0.1658, 0.0012], ["C", 0.1693, 0.6669, 0.0153], ["C", 0.3359, 0.0007, 0.0144], ["C", 0.1658, 0.1621, 0.0099], ["C", 0.3321, 0.4965, 0.0129], ["C", 0.5022, 0.8324, 0.0138], ["C", 0.4998, 0.3313, 0.0154], ["C", 0.6674, 0.6632, 0.0144], ["C", 0.8321, 0.9989, 0.0136], ["C", 0.6653, 0.1656, 0.0155], ["C", 0.836, 0.498, 0.0147], ["C", 0.0007, 0.8337, 0.0138], ["C", 0.0011, 0.3299, 0.0134], ["Si", 0.167, 0.6666, 0.0574], ["Si", 0.3339, 0.0006, 0.057], ["Si", 0.1662, 0.1657, 0.0552], ["Si", 0.3322, 0.4985, 0.0563], ["Si", 0.5004, 0.8333, 0.0571], ["Si", 0.4994, 0.3326, 0.0574], ["Si", 0.6665, 0.6658, 0.0571], ["Si", 0.8336, 0.9999, 0.0568], ["Si", 0.666, 0.1664, 0.0577], ["Si", 0.8339, 0.4996, 0.0574], ["Si", 0.0005, 0.8343, 0.0568], ["Si", 0.0008, 0.3328, 0.0565], ["C", 0.1667, 0.5, 0.0712], ["C", 0.3333, 0.8333, 0.0712], ["C", 0.1667, 1.0, 0.0712], ["C", 0.3333, 0.3333, 0.0712], ["C", 0.5, 0.6667, 0.0712], ["C", 0.5, 0.1667, 0.0712], ["C", 0.6667, 0.5, 0.0712], ["C", 0.8333, 0.8333, 0.0712], ["C", 0.6667, 1.0, 0.0712], ["C", 0.8333, 0.3333, 0.0712], ["C", 0.0, 0.6667, 0.0712], ["C", 0.0, 0.1667, 0.0712], ["Si", 0.1667, 0.5, 0.1141], ["Si", 0.3333, 0.8333, 0.1141], ["Si", 0.1667, 1.0, 0.1141], ["Si", 0.3333, 0.3333, 0.1141], ["Si", 0.5, 0.6667, 0.1141], ["Si", 0.5, 0.1667, 0.1141], ["Si", 0.6667, 0.5, 0.1141], ["Si", 0.8333, 0.8333, 0.1141], ["Si", 0.6667, 1.0, 0.1141], ["Si", 0.8333, 0.3333, 0.1141], ["Si", 0.0, 0.6667, 0.1141], ["Si", 0.0, 0.1667, 0.1141], ["C", 0.1667, 0.6667, 0.1284], ["C", 0.3333, 0.0, 0.1284], ["C", 0.1667, 0.1667, 0.1284], ["C", 0.3333, 0.5, 0.1284], ["C", 0.5, 0.8333, 0.1284], ["C", 0.5, 0.3333, 0.1284], ["C", 0.6667, 0.6667, 0.1284], ["C", 0.8333, 0.0, 0.1284], ["C", 0.6667, 0.1667, 0.1284], ["C", 0.8333, 0.5, 0.1284], ["C", 0.0, 0.8333, 0.1284], ["C", 0.0, 0.3333, 0.1284], ["Si", 0.1667, 0.6667, 0.1712], ["Si", 0.3333, 0.0, 0.1712], ["Si", 0.1667, 0.1667, 0.1712], ["Si", 0.3333, 0.5, 0.1712], ["Si", 0.5, 0.8333, 0.1712], ["Si", 0.5, 0.3333, 0.1712], ["Si", 0.6667, 0.6667, 0.1712], ["Si", 0.8333, 0.0, 0.1712], ["Si", 0.6667, 0.1667, 0.1712], ["Si", 0.8333, 0.5, 0.1712], ["Si", 0.0, 0.8333, 0.1712], ["Si", 0.0, 0.3333, 0.1712], ["C", 1.0, 0.5, 0.1853], ["C", 0.1667, 0.8333, 0.1853], ["C", 0.0, 0.0, 0.1853], ["C", 0.1667, 0.3333, 0.1853], ["C", 0.3333, 0.6667, 0.1853], ["C", 0.3333, 0.1667, 0.1853], ["C", 0.5, 0.5, 0.1853], ["C", 0.6667, 0.8333, 0.1853], ["C", 0.5, 1.0, 0.1853], ["C", 0.6667, 0.3333, 0.1853], ["C", 0.8333, 0.6667, 0.1853], ["C", 0.8333, 0.1667, 0.1853], ["Si", 1.0, 0.5, 0.2282], ["Si", 0.1667, 0.8333, 0.2282], ["Si", 0.0, 0.0, 0.2282], ["Si", 0.1667, 0.3333, 0.2282], ["Si", 0.3333, 0.6667, 0.2282], ["Si", 0.3333, 0.1667, 0.2282], ["Si", 0.5, 0.5, 0.2282], ["Si", 0.6667, 0.8333, 0.2282], ["Si", 0.5, 1.0, 0.2282], ["Si", 0.6667, 0.3333, 0.2282], ["Si", 0.8333, 0.6667, 0.2282], ["Si", 0.8333, 0.1667, 0.2282], ["C", 0.1667, 0.6667, 0.2425], ["C", 0.3333, 0.0, 0.2425], ["C", 0.1667, 0.1667, 0.2425], ["C", 0.3333, 0.5, 0.2425], ["C", 0.5, 0.8333, 0.2425], ["C", 0.5, 0.3333, 0.2425], ["C", 0.6667, 0.6667, 0.2425], ["C", 0.8333, 0.0, 0.2425], ["C", 0.6667, 0.1667, 0.2425], ["C", 0.8333, 0.5, 0.2425], ["C", 0.0, 0.8333, 0.2425], ["C", 0.0, 0.3333, 0.2425], ["H", 0.1667, 0.6667, 0.2667], ["H", 0.3333, 0.0, 0.2667], ["H", 0.1667, 0.1667, 0.2667], ["H", 0.3333, 0.5, 0.2667], ["H", 0.5, 0.8333, 0.2667], ["H", 0.5, 0.3333, 0.2667], ["H", 0.6667, 0.6667, 0.2667], ["H", 0.8333, 0.0, 0.2667], ["H", 0.6667, 0.1667, 0.2667], ["H", 0.8333, 0.5, 0.2667], ["H", 0.0, 0.8333, 0.2667], ["H", 0.0, 0.3333, 0.2667], ["O", 0.8309, 0.1551, 0.6558], ["Hf", 0.9489, 0.4859, 0.7313], ["O", 0.1552, 0.5912, 0.7074], ["Be", 0.1949, 0.0174, 0.6709], ["O", 0.4994, 0.0466, 0.8675], ["N", 0.983, 0.2876, 0.9098], ["Hf", 0.9636, 0.1949, 0.689], ["Be", 0.815, 0.78, 0.9468], ["O", 0.0032, 0.1377, 0.7803], ["Be", 0.0123, 0.6801, 0.6706], ["Hf", 0.0125, 0.728, 0.7982], ["N", 0.1478, 0.3259, 0.9558], ["Be", 0.6534, 0.1721, 0.9514], ["Be", 0.5784, 0.0998, 0.7792], ["N", 0.0233, 0.5165, 0.9614], ["O", 0.7697, 0.5472, 0.8673], ["O", 0.7496, 0.2706, 0.8622], ["Be", 0.5155, 0.3504, 0.9493], ["Hf", 0.6752, 0.6971, 0.8175], ["Hf", 0.5922, 0.5621, 0.8873], ["N", 0.1688, 0.8421, 0.6624], ["O", 0.1844, 0.0404, 0.7071], ["O", 0.6649, 0.988, 0.8326], ["Be", 0.9026, 0.5593, 0.95], ["O", 0.8946, 0.2579, 0.8216], ["Be", 0.73, 0.1611, 0.8309], ["O", 0.3297, 0.6774, 0.9632], ["N", 0.3206, 0.6186, 0.7569], ["O", 0.6731, 0.8278, 0.6578], ["Hf", 0.2987, 0.9793, 0.9315], ["O", 0.487, 0.3534, 0.7045], ["Hf", 0.9494, 0.8707, 0.7075], ["O", 0.1062, 0.8589, 0.9045], ["Be", 0.2212, 0.6855, 0.7394], ["O", 0.8431, 0.6606, 0.964], ["O", 0.8479, 0.6656, 0.6559], ["O", 0.2107, 0.9276, 0.7941], ["O", 0.9514, 0.0018, 0.8954], ["O", 0.1318, 0.2905, 0.8625], ["O", 0.2234, 0.1232, 0.9113], ["O", 0.4863, 0.683, 0.899], ["O", 0.4832, 0.1366, 0.7574], ["O", 0.1403, 0.2738, 0.7197], ["O", 0.8603, 0.5083, 0.9178], ["O", 0.7352, 0.4401, 0.7304], ["Hf", 0.8666, 0.0811, 0.9275], ["Hf", 0.2607, 0.9961, 0.7515], ["Be", 0.8863, 0.2029, 0.7867], ["O", 0.5281, 0.8102, 0.7082], ["Hf", 0.6874, 0.4038, 0.833], ["O", 0.4972, 0.4731, 0.9637], ["Hf", 0.3329, 0.6827, 0.8018], ["O", 0.8024, 0.1642, 0.9638], ["Be", 0.6787, 0.8444, 0.6919], ["O", 0.3737, 0.1731, 0.9612], ["O", 0.0151, 0.5343, 0.6573], ["O", 0.7779, 0.7364, 0.9122], ["O", 0.5408, 0.5214, 0.7629], ["O", 0.5937, 0.1933, 0.8127], ["O", 0.3076, 0.6535, 0.658], ["O", 0.6468, 0.3487, 0.6592], ["Be", 0.084, 0.989, 0.9007], ["Hf", 0.5094, 0.8106, 0.9333], ["O", 0.1284, 0.6184, 0.8124], ["O", 0.031, 0.0066, 0.6605], ["Hf", 0.7067, 0.5334, 0.6893], ["O", 0.9014, 0.3175, 0.7062], ["O", 0.3244, 0.1642, 0.8347], ["O", 0.5148, 0.4863, 0.6582], ["O", 0.7129, 0.7754, 0.8597], ["Be", 0.7043, 0.373, 0.919], ["O", 0.8003, 0.5542, 0.8034], ["Hf", 0.1561, 0.339, 0.765], ["O", 0.7214, 0.0947, 0.7776], ["Hf", 0.5275, 0.3425, 0.7466], ["O", 0.8455, 0.9819, 0.7057], ["N", 0.5479, 0.4792, 0.8371], ["O", 0.4775, 0.6902, 0.832], ["Hf", 0.9791, 0.3451, 0.8642], ["N", 0.6854, 0.9563, 0.9037], ["O", 0.6589, 0.3239, 0.9646], ["Be", 0.9623, 0.9732, 0.7793], ["O", 0.5171, 0.0115, 0.9625], ["O", 0.8868, 0.8369, 0.8012], ["O", 0.9863, 0.3653, 0.7647], ["O", 0.9445, 0.9601, 0.9595], ["O", 0.3803, 0.8654, 0.9119], ["Hf", 0.5266, 0.854, 0.8654], ["O", 0.6669, 0.8131, 0.9628], ["Be", 0.6344, 0.1577, 0.885], ["Hf", 0.5294, 0.6898, 0.7447], ["Hf", 0.1959, 0.2941, 0.9105], ["O", 0.0431, 0.7541, 0.8441], ["O", 0.4838, 0.9827, 0.6589], ["O", 0.4594, 0.9204, 0.7933], ["Hf", 0.9623, 0.666, 0.8864], ["O", 0.2643, 0.4268, 0.8048], ["O", 0.3729, 0.4165, 0.8853], ["Be", 0.2215, 0.1925, 0.7209], ["O", 0.0735, 0.6676, 0.7581], ["O", 0.0699, 0.5606, 0.8713], ["O", 0.7087, 0.7082, 0.71], ["O", 0.6213, 0.8002, 0.7825], ["N", 0.1864, 0.8304, 0.9622], ["O", 0.1366, 0.3576, 0.6602], ["Be", 0.1782, 0.6738, 0.9582], ["O", 0.3354, 0.1699, 0.6573], ["O", 0.2999, 0.8593, 0.7279], ["O", 0.9356, 0.6609, 0.7038], ["O", 0.3216, 0.8061, 0.8452], ["O", 0.2943, 0.2152, 0.7527], ["O", 0.6542, 0.2067, 0.9174], ["Be", 0.7906, 0.8659, 0.8901], ["Hf", 0.3592, 0.8251, 0.686], ["Be", 0.6319, 0.949, 0.7965], ["O", 0.0172, 0.9145, 0.7507], ["Be", 0.0357, 0.381, 0.9436], ["O", 0.5771, 0.4026, 0.9154], ["Hf", 0.3894, 0.0192, 0.8283], ["Be", 0.4717, 0.3181, 0.6692], ["Hf", 0.3221, 0.3452, 0.84], ["Be", 0.1505, 0.5242, 0.6735], ["Be", 0.1511, 0.6864, 0.8452]]}, "definitions": "The barrier for holes is the channel's valence edge less the insulator's, and that for electrons is the insulator's conduction edge less the channel's. By our own rule, the glass's valence edge passes over one filled level for every 20 anions, which in oxides usually puts it 0.2 to 0.7 eV under the highest, and with nitrogen can put it further. Its conduction edge passes over up to as many empty levels that are spread over fewer than ten atoms.", "run_times": ["r²SCAN and HSE06 on the channel's crystal (8 atoms): 8 s on 16 vCPUs (Intel Xeon).", "melt, quench and vibrations of the glass with PET-MAD, 6 runs (117 atoms): 2,008 to 2,180 s each on 4 vCPUs (AMD EPYC, Intel Xeon).", "r²SCAN relaxation of the glass in the DFT code, 6 runs (117 atoms): 238 to 533 s each on 16 vCPUs (Intel Xeon).", "levels of the glass in the DFT code, once with HSE06 and twice with dielectric-dependent PBE0, 6 runs (117 atoms): 568 to 757 s each on 16 vCPUs (Intel Xeon).", "melt and quench of the insulator on the channel with PET-MAD, 10 runs (291 atoms): 993 to 1,577 s each on 16 vCPUs (AMD EPYC).", "r²SCAN relaxation of the stack in the DFT code, 10 runs (387 atoms): 249 to 673 s each on 16 vCPUs (Intel Xeon)."]}